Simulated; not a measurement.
{"formula": "CeNi2Ge2", "space_group": "I4/mmm", "property": "a calculation that gave no result", "of": {"calculation": "magnetocrystalline anisotropy", "settings": {"functional": "r2SCAN", "self-consistent": false}}, "method": {"name": "magnetocrystalline anisotropy, for the crystal as relaxed in r²SCAN", "program": "dft"}, "notes": ["The remaining notes are on the crystal's structure and ground state.", "A real form can lie above another if it is made at high pressure or temperature. DFT can also misrank two forms, as r²SCAN puts rutile above anatase, and hcp Co above bcc.", "r²SCAN leaves the 4f electron of trivalent Ce at the Fermi level, which can make an insulator a metal. A partly filled 4f shell has several states in r²SCAN, and a calculation can end in one that is up to 0.1 eV per atom above the lowest.", "r²SCAN can give a metal moments that are too large, or that the real one lacks, and can choose the wrong order."], "caution": "The crystal's structure or ground state is in some doubt; see the notes after the results.", "structure": {"cell": {"a": 4.151, "c": 9.668}, "sites": [["Ce", "2a", 0, 0, 0], ["Ni", "4d", 0, 0.5, 0.25], ["Ge", "4e", 0, 0, 0.3668]], "relaxed_in": "r²SCAN", "starting_structure": "a calculated one from the Materials Project"}, "ground_state": {"method": "r²SCAN", "program": "dft", "energy_above_hull_meV_per_atom": 18, "magnetic_order": "antiferromagnetic"}, "notes_on_the_results": {"notes": ["The anisotropy is not settled, since the spins' response to spin–orbit coupling could not be solved.", "The remaining notes are on the crystal's structure and ground state.", "The crystal lies 18 meV per atom above another structure of this formula, one built by analogy with a form of CePt₂Ge₂, in space group P4/nmm."]}, "run_times": {"this_calculation": ["r²SCAN single point with force-theorem magnetic anisotropy, stopped by an error (10 atoms, 324 k-points, spin-polarised): 46 s on 16 vCPUs (AMD EPYC)."]}}